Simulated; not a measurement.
{"formula": "AgInF4", "space_group": "Cmmm", "property": "lattice thermal conductivity", "of": {"temperature_K": 300}, "method": {"name": "harmonic phonons by finite displacements in r²SCAN", "program": "Our DFT code for the forces and phonopy 4.13 for the interpolation, with our own scripts for the force constants and sums", "known_error": "In our tests of r²SCAN, 11 of 136 crystals with a measured structure had an imaginary mode, and in 7 crystals whose lowest mode was at 20i to 73i cm⁻¹, VASP's lay within 9 cm⁻¹ of it."}, "notes": ["Wavevectors q are in the reciprocal axes of the conventional cell.", "The remaining notes are on the crystal's structure and ground state.", "r²SCAN puts Cu's and Ag's filled d levels too high, so such a compound's gap is typically 1 to 2 eV too narrow, and can close."], "caution": "Some of these results are doubtful; see the notes after them.", "values": {"conductivity_W_per_m_K": null}, "structure": {"cell": {"a": 7.474, "b": 7.681, "c": 3.363}, "sites": [["Ag", "2a", 0, 0, 0], ["In", "2c", 0.5, 0, 0.5], ["F", "4h", 0.2296, 0, 0.5], ["F", "4i", 0, 0.3277, 0]], "relaxed_in": "r²SCAN", "starting_structure": "a calculated one from the Alexandria database"}, "ground_state": {"method": "r²SCAN", "program": "our DFT code", "energy_above_hull_meV_per_atom": 60, "magnetic_order": "none"}, "notes_on_the_results": {"notes": ["No conductivity was calculated, since the Boltzmann equation needs every phonon to be real.", "There are imaginary modes at 3 of the 9 wavevectors that were calculated. The lowest calculated mode is 21i cm⁻¹ at q = (1, 0, 1/2). It has 56% of its kinetic energy on F and 44% on In, and moves the atoms mostly along b. F moves furthest. So the crystal would probably distort at 0 K, unless zero-point motion prevents it. Heat can make such a structure stable, which harmonic phonons can't show.", "The remaining notes are on the crystal's structure and ground state.", "Another structure of this formula, one from OQMD in space group P2_1/c, lies 41 meV per atom below the crystal."]}, "run_times": {"this_property": ["Our DFT code, r²SCAN single point, 32 runs: from 9 s (6 atoms, 256 k-points) to 41 s (12 atoms, 128 k-points) on 4 vCPUs, summing to 12 min.", "Our DFT code, r²SCAN single point, 11 runs (24 atoms, 64 k-points): 10 to 28 s each on 16 vCPUs, summing to 3.2 min.", "Our DFT code, r²SCAN DFPT permittivity and Born charges with their ground state (6 atoms, 216 k-points, further k-points of its own for the field's response): 19 s on 16 vCPUs (Intel Xeon).", "phonopy, phonon spectrum and thermal properties from given force constants (6 atoms): 3 s on 4 vCPUs (AMD EPYC).", "phonopy, phonon density of states from given force constants (6 atoms): 3 s on 4 vCPUs (AMD EPYC).", "Together these used 1.7 vCPU-hours."]}}